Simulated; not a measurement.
{"formula": "La3PtO7", "space_group": "Cmcm", "property": "band gap", "method": {"name": "HSE06, without phonons or spin–orbit coupling", "program": "dft", "known_error": "In our one test on a magnet of a 4d or 5d metal HSE06's gap was about 2 eV wider than the measured one, and in 44 magnetic insulators of 3d metals it missed by 0.7 eV on average."}, "notes": ["HSE06 with spin–orbit coupling isn't set up here for magnets.", "Spin–orbit coupling, which is left out, may change this gap.", "The remaining notes are on the crystal's structure and ground state.", "Without a U, r²SCAN can turn an insulating oxide or halide with moments into a metal.", "The magnetic orders were compared without spin–orbit coupling, which is strong on Pt, and can change which is lowest.", "r²SCAN can give a metal moments that are too large, or that the real one lacks, and can choose the wrong order."], "caution": "Some of these results are doubtful; see the notes after them.", "structure": {"cell": {"a": 11.251, "b": 7.487, "c": 7.594}, "sites": [["La", "4a", 0, 0, 0], ["La", "8g", 0.2216, 0.3144, 0.25], ["Pt", "4b", 0, 0.5, 0], ["O", "4c", 0, 0.4078, 0.25], ["O", "8g", 0.1305, 0.0314, 0.25], ["O", "16h", 0.1253, 0.3164, 0.5422]], "relaxed_in": "r²SCAN", "starting_structure": "a calculated one from the Alexandria database"}, "values": {"band_gap_eV": 0.55, "gap_type": "direct", "valence_top_at": "Γ", "conduction_bottom_at": "Γ", "least_direct_gap_eV": 0.55, "band_gap_with_spin_orbit_eV": null, "sizes_of_the_largest_moments_within_atomic_spheres_μB": {"Pt": 0.39, "O": 0.11}}, "ground_state": {"method": "r²SCAN", "program": "dft", "energy_above_hull_meV_per_atom": 27, "band_gap_eV": 0.0, "band_gap_with_spin_orbit_eV": 0.0, "magnetic_order": "ferromagnetic"}, "notes_on_the_results": {"notes": ["Both edges belong to the minority spin.", "HSE06 can hold up moments and open a false gap in a compound of a 4d or 5d metal that is really a metal, as many ruthenates and molybdates are.", "The structure was relaxed as a metal's, since r²SCAN leaves it no gap.", "The remaining notes are on the crystal's structure and ground state.", "The ground state's Fermi level lies about 0.4 eV below a gap of about 1.2 eV, with 2 holes between them for every 22 atoms.", "Spin–orbit coupling takes the ground state's density of states at the Fermi level from 0.40 to 0.52 per eV per atom.", "Spin–orbit coupling takes the ground state's largest spin moment from 0.30 to 0.16 μB."]}, "run_times": {"this_property": ["HSE06 single point with band energies, 2 runs (22 atoms, 48 k-points, spin-polarised): 2.0 min (bands at 4 k-points) and 2.1 min (bands at 10 k-points) on 16 vCPUs (AMD EPYC).", "PBEsol+U single point (22 atoms, 8 k-points, spin-polarised): 13 s on 4 vCPUs (AMD EPYC).", "HSE06 single point (22 atoms, 48 k-points, spin-polarised): 6.5 min on 16 vCPUs (AMD EPYC).", "Together these used 2.9 vCPU-hours."]}}